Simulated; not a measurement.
{"formula": "Cs2La2CeS6", "space_group": "C2/m", "property": "spin–orbit splittings at the band edges", "method": {"name": "r²SCAN with spin–orbit coupling", "program": "dft", "known_error": "In our tests on 11 semiconductors with no atom heavier than tellurium, r²SCAN's split-off energies were typically 5% under the measured ones (in Carrier and Wei, arXiv:cond-mat/0403409), while its gaps are usually too narrow, and its spin splittings have had only one test against measurement (Sakano et al., arXiv:1205.3005)."}, "notes": ["The bands, and so the gap, were made self-consistent with spin–orbit coupling, with no atom moved.", "The crystal has an inversion, which with time reversal keeps every level twofold, so no band's spins are split.", "Coordinates of k are in the reciprocal axes of the conventional cell.", "The remaining notes are on the crystal's structure and ground state.", "r²SCAN leaves the 4f electron of trivalent Ce at the Fermi level, which can make an insulator a metal. A partly filled 4f shell has several states in r²SCAN, and a calculation can end in one that is up to 0.1 eV per atom above the lowest.", "The gap in r²SCAN+rVV10 is typically 20 to 30% too narrow, by our tests."], "caution": "The crystal's structure or ground state is in some doubt; see the notes after the results.", "structure": {"cell": {"a": 7.332, "b": 12.617, "c": 8.477, "beta": 106.99}, "sites": [["Cs", "4g", 0, 0.17, 0], ["La", "4h", 0, 0.3342, 0.5], ["Ce", "2c", 0, 0, 0.5], ["S", "4i", 0.253, 0, 0.3188], ["S", "8j", 0.2195, 0.1602, 0.6809]], "relaxed_in": "r²SCAN+rVV10", "starting_structure": "a calculated one from the Alexandria database"}, "values": {"r²SCAN_gap_without_the_coupling_eV": 1.47, "r²SCAN_gap_with_the_coupling_eV": 1.39, "valence_top_at": "zone-boundary point k = (0, 1, 0)", "conduction_bottom_at": "Γ", "valence_spin_splitting_meV": 0, "valence_spin_splitting_coefficient_α_eV_Å": 0, "conduction_spin_splitting_meV": 0, "conduction_spin_splitting_coefficient_α_eV_Å": 0}, "ground_state": {"method": "r²SCAN+rVV10", "program": "dft", "energy_above_hull_meV_per_atom": 42, "magnetic_order": "none"}, "notes_on_the_results": {"notes": ["Without the coupling, the conduction edge at the zone-boundary point k = (0, 1, 0) has three levels within 204 meV. With it, the second pair of levels there lies 159 meV higher than the first, and the third 247 meV higher. The closest fit to one threefold level has a split-off energy of 119 meV. That doesn't count as a value, since they may be unrelated f levels of Ce or La.", "Without the coupling, the valence edge isn't a threefold level that lies clear of the other bands, so it gets no split-off energy.", "The remaining notes are on the crystal's structure and ground state.", "Its Ce comes out tetravalent, with no moment, which is doubtful in a compound without N, O, F or Cl: in our tests Ce was trivalent in all 30 such compounds that had a gap and a measured structure, though most of their formulas ask for that. So the real crystal, if it exists, may have moments on Ce, and then a narrower gap or none, whatever the method's usual error."]}, "run_times": {"this_property": ["r²SCAN single point, 2 runs (11 atoms): 15 s (24 k-points) and 31 s (100 k-points) on 4 vCPUs (Intel Xeon).", "r²SCAN single point with band energies (11 atoms, 24 k-points, bands at 77 k-points): 15 s on 16 vCPUs (Intel Xeon).", "r²SCAN single point with band energies (11 atoms, 24 k-points, bands at 32 k-points): 24 s on 4 vCPUs (Intel Xeon).", "r²SCAN+SOC single point with band energies (11 atoms, 24 k-points, with a search for the band edges over many further k-points): 23 s on 16 vCPUs (Intel Xeon).", "Together these used 15 vCPU-minutes."]}}